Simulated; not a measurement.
{"subject": "Diffusion of one Ru adatom at an A step (with a square microfacet), with Cu in every third site of its edge, of Ru(0001)", "series": ["Ru adatoms at an A step (with a square microfacet) of Ru(0001), with a solute in its edge, in which the solute changes"], "substrate": "The cell has CuRu₁₀₇ and one adatom, in 8.07 × 19.12 Å at 90°, and is 24.5 Å high. It was cut from the hcp crystal (a = 2.691 Å in PBEsol, and r²SCAN+rVV10's c/a of 1.577), with close-packed rows along x, and its lowest 54 atoms are held. The slab is the vicinal (1 0 -1 8) face, whose straight steps have no kinks and lie only four or five rows apart. The added element's arrangement is a chosen model, and wasn't compared with others, such as mixed, clustered or misfitted ones. The clean slab was relaxed in each semilocal method, also from one random shake, which found nothing lower by over 0.02 eV. No other reconstruction was tried, whatever the real face does.", "method": {"PBEsol": "Plane-wave PAW in the DFT code, with a cutoff of 420 eV (the middle of a smooth one), 4 × 2 k-points shifted off Γ, Gaussian smearing of 0.15 eV extrapolated to zero, and a dipole correction. Spin is collinear, with a free moment. Each site and saddle is converged to 0.03 eV/Å on DFT's own forces, and each saddle's DFT curvature along its path is negative or nearly zero, unless a doubt says otherwise. Forces had an SCF tolerance of 1e-6 eV an atom, which is looser than the default. Each energy had the default, and the program's search for lower electronic states. In a magnetic slab that search keeps the order of the slab's moments.", "r²SCAN+rVV10": "Converged in the same way at its own lattice constant (+0.2%), with a cutoff of 450 eV. PBEsol's points didn't give its barriers, so it had a search of its own, from those paths.", "RPBE": "Converged in the same way at its own lattice constant (+1.6%), with a cutoff of 420 eV. PBEsol's points didn't give its barriers, so it had a search of its own, from those paths.", "search": "The learned potential PET-MAD-S v1.6.0 and then PET-OMAD-S v1.0.0, corrected to this case's 61 PBEsol points, proposed the structures. From 30 unlike places it found 12 sites and traced 11 paths between sites, and 6 exchanges with one surface atom, of which DFT followed the lowest if it came within about 0.6 eV of the hops. Every energy here is DFT's, but which sites a saddle joins, and the stability of each point in other directions, rest on that corrected potential.", "left_out": "The energies have no zero-point or thermal part, and no spin–orbit coupling. The cell is neutral, and the surface has no defects but those named."}, "known_errors": ["Against 5 measured barriers along steps, r²SCAN+rVV10's median error is 35% (0.27 eV), and against 10 measured Ehrlich–Schwoebel barriers it is 0.15 eV (120% of their mean size), with 0.68 eV the worst. PBEsol's are 39% and 136%, and RPBE's 30% and 98%. Always guessing the median measured value would err by 18% and 0.05 eV (44%), so both miss our marks. It was noticed afterwards that one measured descent probably counts from a trap at the step's brink. Counted so, r²SCAN+rVV10's median error falls to 0.10 eV (85%), which still misses. Real steps have kinks, at which descent can be easier. On flat faces, mostly of metals, r²SCAN+rVV10's barriers have a median error of 26% against 87 measurements, which misses our mark of 20%.", "Against 26 measured adsorption energies of metal atoms, nearly all on metals, r²SCAN+rVV10's median error is 26% (0.53 eV; always guessing the measured median gives 15%), and it binds too strongly in 21. That misses our mark of 10%.", "A harder search from other starts, begun on another potential, was made for 7 random cases of this sort (1 slower one had not ended, and may do worse). It changed none of 27 barriers by over 0.03 eV, and 1 more had a value in only one of the searches. Rearranged structures are only met by chance, and it met one over 0.1 eV below the usual search's lowest in none of those cases.", "In 4 random cases at steps, one more layer with a finer k-mesh and more vacuum changed barriers by a mean of 0.02 eV (4% of their mean size) and at most 0.05 eV, and adsorption energies by a mean of 0.01 eV (1% or less of their mean size) and at most 0.01 eV. It changed one case's Ehrlich–Schwoebel barriers by more, from +0.09 to -0.06 eV by a hop, and from -0.07 to -0.16 by exchange. Wider terraces weren't tried. "], "meanings": "An adsorption energy is from the clean slab and the free atom, and is negative where the atom binds. The terrace's hop runs along the step, between the first and second rows behind the edge's own. A barrier for descending counts from the lowest site at the brink, or from the terrace's if the brink has none. An Ehrlich–Schwoebel barrier is the descent's saddle less that of the terrace's hop. In an exchange the adatom takes the place of an atom of the edge, and pushes it out to the step's foot. Exchange on the terrace and along the foot isn't covered, though on some (100) faces it is the terrace's easier move.", "doubts": ["Some of these results are doubtful; see the notes after them."], "energies_eV": {"barrier for hopping along the step's foot": {"PBEsol": 1.701, "r²SCAN+rVV10": 1.337, "RPBE": 1.447}, "barrier for descending by a hop": {"PBEsol": 1.013, "RPBE": 0.888}, "barrier for descending by exchange": {"PBEsol": 0.533, "r²SCAN+rVV10": 0.426, "RPBE": 0.477}, "energy at the step's foot, from the terrace": {"PBEsol": -1.109, "r²SCAN+rVV10": -1.076, "RPBE": -0.884}, "adsorption energy at the step's foot": {"PBEsol": -7.39, "r²SCAN+rVV10": -6.333, "RPBE": -5.704}}, "agreement_between_methods": ["The barrier for hopping along the step's foot spans 0.364 eV among these 3 methods, or 24% of their mean size.", "The adsorption energy at the step's foot spans 1.686 eV among these 3 methods, or 26% of their mean size.", "Of descent by a hop and descent by exchange, descent by exchange is lower in PBEsol, r²SCAN+rVV10 and RPBE.", "They agree on the sign of each energy that more than one of them gives."], "rates_per_second": {"about": "At 25, 100, 250 and 400 °C, for crossing one copy of that saddle from the site that its barrier counts from, by transition-state theory with no tunnelling or recrossing. Every method takes PBEsol's prefactors, which treat the adatom alone, on a held slab, as a quantum harmonic oscillator. The prefactors haven't been checked against measurements, and an error of 0.1 eV in a barrier changes a rate 49-fold at 25 °C and 5.6-fold at 400 °C.", "hopping on the terrace": {"prefactor": "3.4e12, 3.4e12, 3.4e12, 3.4e12 (from vibrations of 3.6, 3.8 and 6.7 THz at the site, and 4.2 and 6.3 THz across the saddle)", "PBEsol": "7.6e-3, 6.7e0, 1.5e4, 1.1e6", "r²SCAN+rVV10": "1.9e1, 3.5e3, 1.3e6, 3.5e7", "RPBE": "4.4e-2, 2.7e1, 4.1e4, 2.4e6", "fastest_over_slowest": "2.5e3, 5.2e2, 86, 32"}, "hopping along the step's foot": {"prefactor": "6.5e12, 6.4e12, 6.3e12, 6.3e12 (from vibrations of 4.0, 4.0 and 6.2 THz at the site, and 2.5 and 6.2 THz across the saddle)", "PBEsol": "1.1e-16, 6.8e-11, 2.6e-4, 1.2e0", "r²SCAN+rVV10": "1.6e-10, 5.6e-6, 8.4e-1, 6.2e2", "RPBE": "2.2e-12, 1.8e-7, 7.3e-2, 9.3e1", "fastest_over_slowest": "1.4e6, 8.2e4, 3.2e3, 5.3e2"}, "descending by a hop": {"prefactor": "2.6e12, 2.6e12, 2.6e12, 2.6e12 (from vibrations of 3.3, 3.4 and 6.7 THz at the site, and 4.6 and 6.4 THz across the saddle)", "PBEsol": "2.0e-5, 5.4e-2, 4.6e2, 6.8e4", "r²SCAN+rVV10": "5.8e-3, 5.1e0, 1.2e4, 8.4e5", "RPBE": "2.6e-3, 2.7e0, 7.3e3, 5.9e5", "fastest_over_slowest": "2.9e2, 94, 25, 12"}, "descending by exchange": {"prefactor": "3.4e12, 3.4e12, 3.4e12, 3.4e12 (assumed to be that for hopping on the terrace, so these rates may be tenfold off or more)", "PBEsol": "3.4e3, 2.2e5, 2.5e7, 3.5e8", "r²SCAN+rVV10": "2.2e5, 6.0e6, 2.7e8, 2.2e9", "RPBE": "3.0e4, 1.2e6, 8.6e7, 9.1e8", "fastest_over_slowest": "64, 28, 11, 6.3"}}, "sites_and_saddles_in_PBEsol": {"terrace site": {"nearest_neighbours_A": "2 Ru at 2.35, 1 Ru at 2.36", "distance_beyond_the_edge's_row_A": -2.97, "height_over_the_edge's_row_A": 1.74, "most_displaced_atom_of_the_slab": "Ru, by 0.15 Å", "adatom's_Bader_charge_e": -0.06, "adatom's_Hirshfeld_moment_muB": 0.0, "change_in_the_work_function_eV": -0.28, "atoms_around_the_adatom_A": "Ru 0.00 0.00 0.00; Ru -1.47 1.17 -1.41; Ru 1.47 1.17 -1.41; Ru 0.00 -1.31 -1.96; Cu 0.00 3.31 -0.97; Ru 2.70 -1.15 -1.98; Ru -2.70 -1.15 -1.98; Ru 0.00 0.82 -3.66"}, "saddle on the terrace": {"nearest_neighbours_A": "1 Ru at 2.27, 1 Ru at 2.30, 1 Ru at 2.65", "distance_beyond_the_edge's_row_A": -3.45, "height_over_the_edge's_row_A": 1.74, "most_displaced_atom_of_the_slab": "Ru, by 0.29 Å", "adatom's_Bader_charge_e": -0.06, "adatom's_Hirshfeld_moment_muB": 0.0, "change_in_the_work_function_eV": -0.24, "adatom's_rough_share_of_the_motion_along_the_path": 0.88, "atoms_around_the_adatom_A": "Ru 0.00 0.00 0.00; Ru 0.56 1.78 -1.29; Ru -1.00 -0.87 -1.88; Ru 1.79 -0.76 -1.80; Ru -2.26 1.60 -1.35; Ru 3.16 1.60 -1.37; Ru 0.42 -2.99 -2.39; Ru -0.89 1.26 -3.53; Ru -0.90 3.80 -0.93; Ru -3.65 -0.68 -1.90; Ru 1.78 1.29 -3.56; Ru 0.42 -0.99 -4.04"}, "site at the brink": {"energy_over_the_terrace_site_eV": 0.375, "nearest_neighbours_A": "2 Ru at 2.35, 1 Ru at 2.38", "distance_beyond_the_edge's_row_A": -0.63, "height_over_the_edge's_row_A": 1.72, "most_displaced_atom_of_the_slab": "Ru, by 0.17 Å", "adatom's_Bader_charge_e": -0.08, "adatom's_Hirshfeld_moment_muB": 0.0, "change_in_the_work_function_eV": -0.24, "atoms_around_the_adatom_A": "Ru 0.00 0.00 0.00; Ru -1.41 1.10 -1.53; Ru 1.41 1.10 -1.53; Ru 0.00 -1.32 -1.99; Ru -2.68 -1.17 -1.98; Ru 2.68 -1.18 -1.98; Ru 0.00 0.79 -3.63"}, "saddle of the descent by a hop": {"energy_over_the_terrace_site_eV": 1.387, "nearest_neighbours_A": "2 Ru at 2.24", "distance_beyond_the_edge's_row_A": 0.82, "height_over_the_edge's_row_A": 1.43, "most_displaced_atom_of_the_slab": "Ru, by 0.21 Å", "adatom's_Bader_charge_e": 0.0, "adatom's_Hirshfeld_moment_muB": 0.0, "change_in_the_work_function_eV": -0.23, "adatom's_rough_share_of_the_motion_along_the_path": 0.91, "atoms_around_the_adatom_A": "Ru 0.00 0.00 0.00; Ru 1.53 -0.48 -1.56; Ru -1.53 -0.48 -1.56; Ru 0.00 -2.58 -1.98; Ru 0.00 -0.66 -3.62; Ru 1.37 1.63 -3.13; Ru -1.37 1.63 -3.13"}, "saddle of the descent by exchange": {"energy_over_the_terrace_site_eV": 0.908, "nearest_neighbours_A": "1 Ru at 2.29, 1 Ru at 2.46, 1 Ru at 2.59", "distance_beyond_the_edge's_row_A": -1.08, "height_over_the_edge's_row_A": 1.89, "most_displaced_atom_of_the_slab": "Ru, by 0.12 Å", "adatom's_Bader_charge_e": -0.06, "adatom's_Hirshfeld_moment_muB": 0.0, "change_in_the_work_function_eV": -0.24, "adatom's_rough_share_of_the_motion_along_the_path": 0.86, "atoms_around_the_adatom_A": "Ru 0.00 0.00 0.00; Ru 0.15 1.57 -1.66; Ru -1.18 -0.74 -2.03; Ru 1.46 -0.79 -1.98; Ru -2.48 1.46 -1.57; Cu 2.83 1.43 -1.53; Ru 0.16 -2.98 -2.55; Ru -1.22 1.27 -3.75"}, "site at the step's foot": {"energy_over_the_terrace_site_eV": -1.109, "nearest_neighbours_A": "2 Ru at 2.44, 2 Ru at 2.57, 1 Ru at 2.60", "distance_beyond_the_edge's_row_A": 2.28, "height_over_the_edge's_row_A": -0.06, "most_displaced_atom_of_the_slab": "Ru, by 0.07 Å", "adatom's_Bader_charge_e": -0.04, "adatom's_Hirshfeld_moment_muB": 0.0, "change_in_the_work_function_eV": -0.07, "atoms_around_the_adatom_A": "Ru 0.00 0.00 0.00; Ru -1.41 -0.15 -1.99; Ru 1.41 -0.15 -1.99; Ru 1.29 -2.18 -0.43; Ru -1.29 -2.18 -0.43; Ru 0.00 2.12 -1.51; Ru 0.00 -2.45 -2.56; Ru 2.70 2.12 -1.56; Ru -2.70 2.12 -1.56; Ru 0.00 1.07 -3.92"}, "saddle along the step's foot": {"energy_over_the_terrace_site_eV": 0.592, "nearest_neighbours_A": "1 Ru at 2.31, 1 Ru at 2.42, 1 Ru at 2.46", "distance_beyond_the_edge's_row_A": 3.06, "height_over_the_edge's_row_A": -0.23, "most_displaced_atom_of_the_slab": "Ru, by 0.15 Å", "adatom's_Bader_charge_e": -0.04, "adatom's_Hirshfeld_moment_muB": 0.0, "change_in_the_work_function_eV": -0.14, "adatom's_rough_share_of_the_motion_along_the_path": 0.8, "atoms_around_the_adatom_A": "Ru 0.00 0.00 0.00; Ru 0.06 -1.05 -2.05; Ru -1.37 1.36 -1.45; Ru 1.46 1.34 -1.45; Cu 0.04 -2.97 -0.34; Ru -2.66 -0.93 -2.02; Ru 2.75 -0.93 -2.02; Ru 0.04 3.64 -1.05; Ru -2.67 -3.04 -0.43; Ru 2.77 -3.04 -0.43; Ru -1.30 0.29 -3.92; Ru 1.39 0.29 -3.92"}}, "clean_surface": {"work_function_eV": {"PBEsol": 4.86, "r²SCAN+rVV10": 4.83, "RPBE": 4.56}, "largest_Hirshfeld_moment_of_an_atom_muB": {"PBEsol": 0.0, "r²SCAN+rVV10": 1.01, "RPBE": 0.0}}, "free_atom": {"moment_muB": {"PBEsol": 4.0, "r²SCAN+rVV10": 4.0, "RPBE": 4.0}}, "notes_on_the_results": {"doubts": ["The separate search in r²SCAN+rVV10 gave a lower barrier for hopping on the terrace. Its saddle isn't quite PBEsol's, so the difference may be a missed path's, and not the functional's.", "The separate search in r²SCAN+rVV10 gave a lower barrier for hopping along the step's foot. Its saddle isn't quite PBEsol's, so the difference may be a missed path's, and not the functional's.", "The separate search in r²SCAN+rVV10 gave a lower barrier for descending by exchange. Its saddle isn't quite PBEsol's, so the difference may be a missed path's, and not the functional's.", "For the saddle on the terrace, the program warned in r²SCAN+rVV10 that it couldn't confirm the electronic state as the lowest.", "The clean slab is magnetic in r²SCAN+rVV10 (up to 1.01 μB on an atom), but not in PBEsol and RPBE. That magnetism may be an error of the functional, which its values then carry."]}, "run_times": ["r²SCAN+rVV10 relaxation of a bulk metal in the DFT code (2 atoms): 12 s on 8 vCPUs (AMD EPYC).", "r²SCAN+rVV10 relaxation of a clean slab (108 atoms): 6,517 s on 16 vCPUs (AMD EPYC).", "PBEsol relaxation of a bulk metal in the DFT code (2 atoms): 8 s on 8 vCPUs (AMD EPYC).", "PBEsol relaxation of a clean slab, 2 runs (108 atoms): 442 to 595 s each on 16 vCPUs (AMD EPYC).", "search for sites and paths on the learned potential PET-MAD-S v1.6.0 (109 atoms): 945 s on 8 vCPUs (AMD EPYC).", "PBEsol single points that steer the search in the DFT code, 15 runs (109 atoms): 423 to 956 s each on 16 vCPUs (AMD EPYC, Intel Xeon).", "search for sites and paths on the learned potential PET-OMAD-S v1.0.0, corrected to the DFT points so far, 11 runs (109 atoms): 283 to 753 s each on 8 vCPUs (AMD EPYC, Intel Xeon).", "PBEsol points that settle a minimum, and its search for lower states, in the DFT code, 3 runs (109 atoms): 1,102 to 1,275 s each on 16 vCPUs (AMD EPYC).", "PBEsol points that settle a saddle, and its search for lower states, in the DFT code, 5 runs (109 atoms): 1,527 to 2,197 s each on 16 vCPUs (AMD EPYC, Intel Xeon).", "PBEsol single point of a clean slab, with the search for lower states, in the DFT code (108 atoms): 733 s on 16 vCPUs (AMD EPYC).", "PBEsol states of a free atom in the DFT code (1 atoms): 14 s on 8 vCPUs (AMD EPYC).", "PBEsol single points for the adatom's vibrations in the DFT code, 6 runs (109 atoms): 351 to 510 s each on 16 vCPUs (AMD EPYC).", "r²SCAN+rVV10 single point of a clean slab, with the search for lower states, in the DFT code (108 atoms): 10,053 s on 16 vCPUs (Intel Xeon).", "r²SCAN+rVV10 states of a free atom in the DFT code (1 atoms): 40 s on 8 vCPUs (AMD EPYC).", "r²SCAN+rVV10 points that settle a minimum, and its search for lower states, in the DFT code, 3 runs (109 atoms): 3,299 to 6,335 s each on 32 vCPUs (AMD EPYC, Intel Xeon).", "r²SCAN+rVV10 points that settle a saddle, and its search for lower states, in the DFT code, 5 runs (109 atoms): 4,298 to 8,648 s each on 32 vCPUs (AMD EPYC, Intel Xeon).", "RPBE relaxation of a bulk metal in the DFT code (2 atoms): 8 s on 8 vCPUs (AMD EPYC).", "RPBE relaxation of a clean slab, 2 runs (108 atoms): 445 to 702 s each on 16 vCPUs (AMD EPYC).", "RPBE single point of a clean slab, with the search for lower states, in the DFT code (108 atoms): 845 s on 16 vCPUs (Intel Xeon).", "RPBE states of a free atom in the DFT code (1 atoms): 16 s on 8 vCPUs (AMD EPYC).", "RPBE points that settle a minimum, and its search for lower states, in the DFT code, 3 runs (109 atoms): 713 to 1,167 s each on 16 vCPUs (AMD EPYC, Intel Xeon).", "RPBE points that settle a saddle, and its search for lower states, in the DFT code, 5 runs (109 atoms): 1,071 to 2,045 s each on 16 vCPUs (AMD EPYC, Intel Xeon).", "PBEsol points that settle a saddle, and its search for lower states, in the DFT code (109 atoms): 74 s on one H100.", "r²SCAN+rVV10 points that settle a saddle, and its search for lower states, in the DFT code, 4 runs (109 atoms): 246 to 366 s each on one H100.", "search for sites and paths on the learned potential PET-OMat-S v1.0.0, corrected to the DFT points so far, 2 runs (109 atoms): 645 to 914 s each on 8 vCPUs (AMD EPYC).", "r²SCAN+rVV10 single points that steer the search in the DFT code, 11 runs (109 atoms): 63 to 148 s each on one H100.", "search for sites and paths on the learned potential PET-OMAD-S v1.0.0, corrected to the DFT points so far (109 atoms): 436 s on 16 vCPUs (AMD EPYC).", "RPBE points that settle a saddle, and its search for lower states, in the DFT code (109 atoms): 49 s on one H100.", "RPBE single points that steer the search in the DFT code, 8 runs (109 atoms): 18 to 33 s each on one H100."]}